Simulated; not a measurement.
{"conductor": "CoSi2 (fluorite)", "space_group": "Fm-3m (225)", "shape": "a free-standing wire along [110]", "atoms_in_the_bare_cut's_repeat": "Co21Si42", "nominal_diameter_nm_at_r²SCAN's_lattice": 1.63, "series": ["The wires of CoSi2 (fluorite) along [110]"], "about": "The ballistic conductance counts the channels that are open along the current, with the atoms at rest. It's the most that this perfect periodic structure could pass, with ideal contacts, and isn't a resistivity: a real line conducts far less once it's longer than a mean free path, and roughness can scatter its surface's states most.", "method": "Plane-wave PAW DFT in VASP, in r²SCAN, PBEsol and RPBE, at 450 eV, with the datasets Si and Co, about 11 Å of vacuum and no dipole correction. The structure is r²SCAN's, and in PBEsol and RPBE it's scaled evenly to that method's own bulk volume, without being relaxed again. The self-consistent run, which gives the work function, has a Gaussian smearing of 0.06 eV, and k-points that span 60 Å or more. In its fixed potential we took the bands and their slopes at 51 k-points in r²SCAN, on a mesh that is 3 times as fine near the Fermi level. Our own script then continued each level linearly across its cell of that mesh, found the chemical potential at 300 K, and averaged the number of open channels over the electrons' energies. The bulk's values are calculated likewise, along the same direction. The nominal diameter and cross-section are those of a cylinder that holds the conductor's atoms at the bulk's mean volume for an atom. The excess energy is at 0 K, over as much of the bulk crystal as its atoms make. 1 fΩ m² is 10⁻¹⁵ Ω m², and one quantum is 77.5 µS.", "structure_found_by": "Of the round cuts of about this diameter through the crystal, we took the one that breaks the fewest bonds for its girth and keeps near the formula, by a count of bonds and not by DFT. It keeps r²SCAN's bulk lattice along its axis, in the shortest repeat. PBEsol relaxed all its atoms, both as cut and from a shaken start with no symmetry. The shaken one ended no lower, to within 16 meV, so r²SCAN then relaxed the other. Longer repeats and other packings weren't searched, so it needn't be the lowest form, and a real wire might reconstruct or break up. r²SCAN's relaxation has 0.1 eV of smearing, and k-points that span 40 Å or more. With those it also tried a start with parallel moments and one with mixed signs. No moment of 0.1 μB stayed that lowers the cell by 3 meV, so the final runs start with no spin.", "tests": "Our sums gave free electrons' exact conductance within 1% in one, two and three dimensions, but they can miscount at a node or a small gap, usually upwards, unless the mesh there is very fine. Several metals' bulk conductances are within about 1% of those that a second code, our DFT code, gave by another method, and CoSi's and CuAl2's within 3%. A finer mesh moved most tested bulks' by at most about 1%. In six wires, of Cu, Ru, Mo, NiAl, CoSi and NbAs, a cutoff of 600 eV, 5 Å more vacuum or denser k-points in the self-consistent run moved r²SCAN's conductance by at most 1.3%, its excess energy by 0.2% and its work function by 0.09 eV (2%). Two other settings matter more. ", "lab_check": "The conductance hasn't been checked against measurements. The work functions missed our check, on 24 clean faces of ten elements, in films of 1.5 nm or more, against Derry, Kern and Worth's recommended values (as arXiv:1902.07811 quotes them). On average r²SCAN's were 0.28 eV (5.9%) off, PBEsol's 0.20 eV (4.2%) and RPBE's 0.41 eV (8.7%), mostly too low, where our mark was 5%. Their changes between faces were 38 to 43% off, against a mark of 35%, though about 89% had the right sign.", "results": {"r²SCAN": {"ballistic_conductance_along": {"[110]": {"in_quanta_of_2e2_over_h": 15.3, "per_area_of_the_cross_section_per_fOhm_m2": 0.567, "the_bulk's_per_fOhm_m2": 0.799, "over_the_bulk's": 0.71, "quanta_with_the_chemical_potential_shifted_by_eV": {"-0.2": 16.6, "-0.1": 15.5, "+0.1": 17.2, "+0.2": 17.1}, "conductivity_over_the_bulk's_if_all_states_had_one_lifetime": 0.43}}, "density_of_states_at_the_chemical_potential_per_eV_and_atom_of_the_conductor": 0.372, "the_bulk's_density_of_states": 0.32, "work_function_eV": 4.9, "excess_energy_eV_per_atom": 0.384, "excess_energy_per_nominal_surface_J_m2": 2.01}, "PBEsol": {"lengths_scaled_by": 0.9999, "ballistic_conductance_along": {"[110]": {"in_quanta_of_2e2_over_h": 15.3, "per_area_of_the_cross_section_per_fOhm_m2": 0.566, "the_bulk's_per_fOhm_m2": 0.804, "over_the_bulk's": 0.704, "quanta_with_the_chemical_potential_shifted_by_eV": {"-0.2": 17.2, "-0.1": 15.7, "+0.1": 17.1, "+0.2": 17.0}, "conductivity_over_the_bulk's_if_all_states_had_one_lifetime": 0.427}}, "density_of_states_at_the_chemical_potential_per_eV_and_atom_of_the_conductor": 0.412, "the_bulk's_density_of_states": 0.337, "work_function_eV": 4.86, "excess_energy_eV_per_atom": 0.392, "excess_energy_per_nominal_surface_J_m2": 2.05}, "RPBE": {"lengths_scaled_by": 1.0134, "ballistic_conductance_along": {"[110]": {"in_quanta_of_2e2_over_h": 15.3, "per_area_of_the_cross_section_per_fOhm_m2": 0.551, "the_bulk's_per_fOhm_m2": 0.783, "over_the_bulk's": 0.704, "quanta_with_the_chemical_potential_shifted_by_eV": {"-0.2": 17.0, "-0.1": 15.8, "+0.1": 17.1, "+0.2": 16.6}, "conductivity_over_the_bulk's_if_all_states_had_one_lifetime": 0.427}}, "density_of_states_at_the_chemical_potential_per_eV_and_atom_of_the_conductor": 0.432, "the_bulk's_density_of_states": 0.354, "work_function_eV": 4.72, "excess_energy_eV_per_atom": 0.311, "excess_energy_per_nominal_surface_J_m2": 1.58}}, "agreement_on_the_conductance_per_area": {"[110]": {"range_across_methods_as_percent_of_their_mean": 3, "it_is": "below the bulk's in every method"}}, "inside_the_wire": {"about": "In r²SCAN. The shares of the conductance along [110] weigh each state by its projections on the atoms' spheres, which favour d orbitals.", "a_bond_joins_atoms_of_the_ideal_cut_within_A": 2.76, "percent_of_the_bulk's_bonds_lost": 14, "mean_change_in_a_bond's_length_percent": -0.8, "widest_distance_across_between_nuclei_A": 15.4, "percent_of_atoms_that_lost_a_bond": 48, "percent_of_the_conductance_on_those": 64}, "structure_in_r²SCAN": {"repeat_A": [[3.757, 0.0, 0.0]], "currents'_directions": {"[110]": [1.0, 0.0, 0.0]}, "atoms_A": [["Co", 0.0, 6.535, 11.513], ["Si", 1.878, 7.603, 12.268], ["Si", 1.878, 5.459, 10.752], ["Si", 0.0, 8.701, 10.731], ["Si", 0.0, 6.518, 13.816], ["Si", 0.0, 6.538, 9.214], ["Si", 0.0, 4.368, 12.282], ["Co", 1.878, 9.795, 11.508], ["Co", 1.878, 7.616, 14.588], ["Co", 1.878, 5.446, 8.443], ["Co", 1.878, 3.278, 11.509], ["Co", 0.0, 8.695, 8.435], ["Si", 1.878, 9.748, 13.785], ["Si", 1.878, 9.782, 9.184], ["Co", 0.0, 4.351, 14.575], ["Si", 1.878, 7.623, 7.666], ["Si", 1.878, 5.42, 15.349], ["Si", 0.0, 10.901, 12.235], ["Si", 1.878, 3.27, 13.82], ["Si", 1.878, 3.294, 9.221], ["Si", 0.0, 8.668, 15.39], ["Si", 0.0, 4.387, 7.657], ["Si", 0.0, 2.184, 10.772], ["Co", 0.0, 10.792, 14.525], ["Si", 1.878, 11.958, 10.727], ["Si", 1.878, 7.597, 16.887], ["Co", 0.0, 2.265, 8.492], ["Si", 1.878, 5.419, 6.14], ["Si", 0.0, 10.87, 7.65], ["Si", 0.0, 8.698, 6.124], ["Si", 1.878, 1.098, 12.249], ["Si", 0.0, 4.334, 16.886], ["Co", 1.878, 11.937, 8.452], ["Si", 0.0, 2.173, 15.347], ["Co", 1.878, 7.566, 5.399], ["Co", 0.0, 13.068, 11.507], ["Co", 1.878, 5.445, 17.625], ["Si", 1.878, 11.876, 15.296], ["Co", 0.0, 8.701, 17.675], ["Co", 1.879, 1.113, 14.52], ["Co", 0.0, 4.271, 5.361], ["Si", 0.0, 12.982, 13.805], ["Si", 0.0, 12.938, 9.225], ["Si", 0.0, 10.84, 16.831], ["Co", 0.0, -0.019, 11.427], ["Si", 1.878, 1.102, 7.67], ["Si", 0.0, 6.507, 18.312], ["Si", 0.0, 6.481, 4.741], ["Si", 0.0, 2.206, 6.243], ["Si", 0.0, 0.132, 13.717], ["Si", 0.0, 0.125, 9.186], ["Si", 1.878, 13.939, 12.332], ["Co", 0.0, 10.859, 5.354], ["Si", 1.878, 11.846, 6.229], ["Si", 1.878, 9.768, 18.224], ["Si", 1.878, 9.69, 4.72], ["Co", 0.0, 2.165, 17.642], ["Si", 1.879, 3.32, 18.281], ["Si", 1.878, 3.345, 4.711], ["Si", 1.879, 1.179, 16.75], ["Si", 1.878, -0.941, 10.772], ["Co", 1.878, 13.956, 14.578], ["Co", 1.878, 11.89, 17.498]]}, "run_times": ["r²SCAN relaxation of a bulk crystal, in VASP, 2 runs (3 atoms): 20 to 49 s each on 16 vCPUs (AMD EPYC).", "r²SCAN bands of a bulk crystal, in VASP (3 atoms): 301 s on 32 vCPUs (AMD EPYC).", "PBEsol relaxation of a bulk crystal, in VASP, 2 runs (3 atoms): 12 to 26 s each on 16 vCPUs (AMD EPYC).", "PBEsol bands of a bulk crystal, in VASP (3 atoms): 138 s on 32 vCPUs (AMD EPYC).", "RPBE relaxation of a bulk crystal, in VASP, 2 runs (3 atoms): 9 to 20 s each on 16 vCPUs (AMD EPYC).", "RPBE bands of a bulk crystal, in VASP (3 atoms): 169 s on 32 vCPUs (AMD EPYC).", "PBEsol relaxation of a wire, in VASP, 2 runs (63 atoms): 2,716 to 3,419 s each on 32 vCPUs (AMD EPYC, Intel Xeon).", "r²SCAN relaxation of a wire, in VASP (63 atoms): 3,115 s on 32 vCPUs (AMD EPYC).", "r²SCAN single point of a wire, in VASP, 2 runs (63 atoms): 1,912 to 8,999 s each on 32 vCPUs (AMD EPYC, Intel Xeon).", "r²SCAN bands of a wire, in VASP (63 atoms): 13,694 s on 32 vCPUs (Intel Xeon).", "r²SCAN single point of a bulk crystal, in VASP (3 atoms): 202 s on 16 vCPUs (AMD EPYC).", "PBEsol bands of a wire, in VASP (63 atoms): 4,738 s on 32 vCPUs (AMD EPYC).", "PBEsol single point of a bulk crystal, in VASP (3 atoms): 54 s on 16 vCPUs (AMD EPYC).", "RPBE bands of a wire, in VASP (63 atoms): 3,926 s on 32 vCPUs (AMD EPYC).", "RPBE single point of a bulk crystal, in VASP (3 atoms): 56 s on 16 vCPUs (AMD EPYC)."]}